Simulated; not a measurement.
{"formula": "Na5Gd4Si4O16F", "space_group": "I-4", "property": "altermagnetism and spin splitting", "method": {"name": "r²SCAN", "program": "dft", "known_error": "Its classing of a given order agreed with a second analysis for all 137 antiferromagnets in our tests, and r²SCAN overstated the largest splitting by 40% in the one metal that we set against photoemission (Yang et al., arXiv:2405.12575)."}, "notes": ["These values belong to the calculated collinear order, which may well not be the real one, and another order would have others.", "In the calculated order, spins are opposed in all of the Gd–Gd pairs at 3.59 Å and in none at 4.44 Å. The real crystal's pattern can be another.", "A mean splitting is over a k-mesh with points where symmetry allows no splitting, which in our tests made it typically 5% too low, and can hide most of a small one.", "The remaining notes are on the crystal's structure and ground state.", "The gap in r²SCAN is typically 20 to 30% too narrow, by our tests.", "r²SCAN can choose the wrong magnetic order, or give one to a crystal that really has none."], "caution": "The crystal's structure or ground state is in some doubt; see the notes after the results.", "values": {"is_altermagnet": true, "largest_spin_moment_within_a_sphere_μB": 6.87, "wave_type": "d", "mean_splitting_in_the_top_1_eV_of_filled_states_eV": 0.015, "mean_splitting_in_the_bottom_1_eV_of_empty_states_eV": 0.002, "largest_splitting_in_those_filled_states_eV": 0.085, "is_clearly_below_other_sorts_of_order": false, "best_other_order_less_best_altermagnet_meV_per_magnetic_atom": 0.0}, "structure": {"cell": {"a": 11.689, "c": 5.439}, "sites": [["Na", "2a", 0, 0, 0], ["Na", "8g", 0.0889, 0.3943, 0.4875], ["Gd", "8g", 0.1159, 0.8169, 0.4768], ["Si", "8g", 0.1031, 0.2474, 0.9893], ["O", "8g", 0.0345, 0.2101, 0.7413], ["O", "8g", 0.0482, 0.1851, 0.2287], ["O", "8g", 0.1079, 0.386, 0.0217], ["O", "8g", 0.2032, 0.7658, 0.062], ["F", "2b", 0, 0, 0.5]], "relaxed_in": "r²SCAN", "starting_structure": "a calculated one from the Materials Project"}, "ground_state": {"method": "r²SCAN", "program": "dft", "energy_above_hull_meV_per_atom": 0, "magnetic_order": "antiferromagnetic", "kind_of_order_is_decided_in_this_method": false}, "notes_on_the_results": {"notes": ["It is an altermagnet, of d-wave type. No translation or inversion takes one spin's atoms to the other's, but a fourfold rotoinversion does. So the two spins' bands are split, with a sign that changes across two surfaces through Γ. Of the orders that were searched, the best that isn't an altermagnet lies within 0.5 meV per Gd of it, which is too close to rank. That compares the best order of each sort on the structure and k-points of the search's rougher runs, and so leaves out what each gains by relaxing. An order that alternates from cell to cell is no altermagnet. For each of the 3 distinct ways to double the cell, the one that is most like this order was also run, with no atom moved from this order's own relaxed structure. The lowest of those, which alternates across the (110) planes, lies within 0.5 meV per Gd of it, which is too close to rank. The energy that is given for the best other order counts the lowest of the doubled cells too.", "The splittings leave out spin–orbit coupling, and are between each band and the same band of the other spin at its k-point. The largest splitting found in the top 1 eV of the filled states is 0.085 eV, between −0.61 and −0.53 eV from the valence top, at the zone-boundary point k = (0.5, 0, 0.5). Bands are paired in order of energy, which understates a splitting where they cross. Here k is in the reciprocal axes of the conventional cell.", "The remaining notes are on the crystal's structure and ground state.", "The magnetic order is undecided, since the lowest states are too close to rank with confidence."]}, "run_times": {"this_property": ["r²SCAN single point, 4 runs (spin-polarised): from 45 s (30 atoms, 96 k-points) to 1.8 min (60 atoms, 48 k-points) on 16 vCPUs (AMD EPYC), summing to 4.7 min."]}}